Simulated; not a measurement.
{"material": "amorphous SiO₂/largely crystalline HfO₂ with an oxide layer of 50% Ba and 50% Rb", "family": "dipole layers between amorphous silica and largely crystalline hafnia", "design": {"dopant": "Ba", "codopant": "Rb", "share": 50}, "added_cations_1e14_per_cm2": {"Ba": 3.63, "Rb": 3.63}, "method": "Learned potentials made this structure. NEP89 quenched the two films, and PET-MAD relaxed them, and then, with every mass set to 25 u, melted the middle of the stack at 5000 K, held it at 3200 K for 4.5 ps, cooled it to 1400 K in 9 ps and then to 100 K, and relaxed it. r²SCAN at 500 eV (PAW, Γ point, dipole correction) then relaxed it for up to 12 steps, towards 0.12 eV/Å. Atoms tagged 0 stayed where the potentials put them, and those tagged 2 moved as one body. The undoped stacks' and crystalline oxides' values were calculated beforehand in the DFT code, with the same PAW files. A threshold shift is the vacuum step of a blank, which is the same stack with a layer of HfO₂, less this stack's.", "check_against_measurements": "This method missed its check: for six elements, differences between mean shifts were 0.32 V off, where 0.25 was allowed and predicting no change gives 0.44. That supports a large change's direction, and not its size. The other quantities are unchecked. No measured shift was compared for Ba. No measured shift was compared for Rb.", "limits": "There is no silicon channel, gate metal or fixed charge, and the layer was put at the interface by hand. The potentials have no explicit long-range electrostatics. PET-MAD's energies favour large dipoles more than r²SCAN's do, so it probably exaggerates differences between layers. The slab's free faces can set its gap. The melt's height is fixed by an assumed volume for each oxide, which the added thickness mostly repeats.", "note": "This is one small glass. Its step scatters from glass to glass by 0.6 to 1.2 V, depending on the layer, so only the mean of many is a prediction. A state's shares are as the DFT code divides it among the atoms, and another division would give other shares.", "zero_of_the_shifts": "The blank only adds HfO₂ to HfO₂, which should shift nothing, yet its vacuum step lies 0.26 ± 0.05 V from that of the stack with no layer, for an unknown cause. So the zero of these shifts is unsure by about that much, and those from the blank were mostly more negative than the measured ones.", "threshold_shift_of_all_cells_V": {"mean": -1.64, "standard_error": 0.106, "cells": 126, "mean_from_the_stack_with_no_layer": -1.378}, "r2SCAN": {"vacuum_step_hafnia_less_silica_eV": -1.693, "slab_gap_eV": 3.046, "highest_filled_state_shares": {"O": 0.94, "Si": 0.06, "Hf": 0.0, "Rb": 0.0, "Ba": 0.0}, "lowest_empty_state_shares": {"O": 0.38, "Si": 0.0, "Hf": 0.46, "Rb": 0.02, "Ba": 0.13}, "threshold_shift_V": 0.398, "largest_force_left_eV_per_angstrom": 0.249, "dopants": {"Ba": {"effective_coordination_number": 5.5, "oxygen_bond_angstrom": 2.689, "share_of_its_oxygens_on_Si": 0.68, "share_of_its_oxygens_on_Hf": 0.53}, "Rb": {"effective_coordination_number": 5.24, "oxygen_bond_angstrom": 2.856, "share_of_its_oxygens_on_Si": 0.89, "share_of_its_oxygens_on_Hf": 0.16}}, "Si_O_Si_bridges": 41, "oxygens_on_one_Si": 14, "O_O_bonds": 0}, "structure_from_the_learned_potentials": {"cell_angstrom": [10.5, 10.5, 29.0], "elements": "O O Si O O O O Si O O O Si O O O Si O Si Si O O O O O O O Si O Si Si O O O Si O O Si O Si O Si O O O O Si O O Si O Si O O O O Si O O Si O O Si Si O O Si Si O Si Si O O O O Hf O O O O O O O O O Hf Hf O Hf Hf O O Hf O Hf O O O Hf O Hf Hf O O O O O O Hf Hf O O O Hf Hf O O Hf O Hf O O Hf O O O Hf O O O O Hf Hf O Hf O O O Hf O O O O Hf Hf O Rb O Ba O Rb Rb Ba Rb O O Ba O Ba", "tags": "10001001100001100100101100100110101011111001100111110011100001001111001122121112221222121112211211212121222122111212121122221221111222112111212111111111111111", "positions_angstrom": [[6.329, 9.089, 9.752], [10.329, 9.98, 5.286], [3.38, 1.358, 5.989], [6.757, 5.049, 8.183], [0.893, 9.424, 9.698], [6.169, 8.656, 5.486], [4.841, 9.188, 7.668], [1.014, 8.674, 15.966], [5.91, 4.934, 13.976], [3.032, 5.545, 5.061], [8.821, 7.913, 5.362], [7.364, 7.682, 6.03], [7.902, 3.769, 6.214], [7.961, 7.148, 10.19], [2.437, 2.632, 12.931], [0.332, 0.782, 6.105], [10.494, 8.426, 7.394], [4.193, 2.098, 9.006], [10.331, 9.633, 8.484], [9.469, 2.91, 8.21], [3.286, 0.59, 14.974], [4.723, 3.605, 8.81], [4.444, 6.198, 9.291], [5.266, 0.874, 9.297], [10.488, 4.592, 6.506], [1.016, 7.548, 5.095], [10.056, 3.652, 9.572], [3.54, 8.05, 5.724], [9.413, 3.357, 6.65], [7.38, 5.606, 13.955], [3.643, 8.881, 13.531], [0.295, 0.471, 7.708], [5.736, 10.132, 14.494], [10.304, 8.426, 5.764], [7.35, 7.068, 14.645], [1.853, 0.997, 5.669], [2.975, 1.562, 11.903], [9.611, 3.134, 16.56], [2.304, 7.964, 13.32], [8.988, 4.767, 10.134], [2.152, 9.428, 10.719], [9.912, 2.078, 5.782], [6.963, 6.157, 5.726], [6.387, 4.906, 10.622], [0.824, 4.599, 8.981], [3.625, 4.202, 5.827], [1.872, 6.428, 7.227], [8.388, 4.528, 14.739], [7.636, 8.338, 9.154], [3.599, 9.423, 9.997], [5.471, 5.044, 9.214], [1.885, 8.177, 11.74], [3.558, 1.579, 7.596], [3.666, 2.724, 5.138], [1.064, 8.486, 14.318], [4.971, 9.755, 9.172], [2.568, 8.586, 16.499], [4.324, 0.111, 5.522], [2.386, 6.914, 5.743], [5.187, 4.408, 6.195], [7.48, 7.823, 7.629], [8.296, 3.097, 15.551], [4.714, 9.126, 6.067], [2.556, 3.998, 7.051], [10.398, 2.626, 10.692], [4.254, 10.357, 13.942], [7.842, 5.643, 10.828], [3.31, 2.133, 10.386], [6.7, 4.818, 6.572], [1.29, 4.928, 7.462], [4.349, 0.852, 12.567], [8.851, 9.483, 9.162], [6.452, 5.833, 23.875], [1.202, 8.587, 22.114], [2.924, 3.44, 18.294], [1.194, 5.859, 21.923], [1.243, 9.693, 18.546], [2.756, 3.523, 16.37], [10.097, 7.23, 19.671], [4.706, 8.589, 22.102], [4.704, 0.614, 21.917], [6.452, 0.583, 23.87], [8.113, 10.038, 18.171], [2.949, 5.834, 23.868], [9.954, 9.707, 22.412], [8.2, 1.87, 23.507], [2.988, 4.758, 20.223], [8.201, 7.119, 23.504], [1.232, 0.806, 19.766], [2.933, 1.975, 19.962], [4.665, 2.306, 18.173], [4.702, 1.872, 23.501], [4.7, 3.337, 22.112], [4.692, 0.956, 19.764], [6.374, 4.737, 20.202], [9.952, 8.272, 23.939], [4.866, 7.536, 18.136], [8.218, 0.706, 19.865], [6.45, 8.274, 23.926], [4.68, 6.087, 19.749], [4.702, 7.124, 23.496], [0.214, 7.555, 16.875], [6.45, 3.024, 23.936], [6.656, 1.99, 19.66], [1.198, 3.334, 22.111], [9.949, 5.83, 23.875], [8.208, 8.584, 22.114], [9.847, 8.762, 18.309], [9.947, 4.454, 22.404], [9.948, 3.022, 23.932], [6.44, 7.233, 20.148], [9.972, 4.736, 20.284], [8.216, 6.071, 19.763], [2.948, 4.455, 22.404], [8.066, 7.515, 18.217], [2.955, 8.273, 23.925], [3.168, 8.86, 18.411], [9.955, 0.581, 23.883], [10.087, 3.534, 18.462], [2.804, 7.248, 19.588], [2.949, 3.023, 23.931], [2.955, 9.706, 22.4], [8.207, 0.608, 21.926], [4.703, 5.859, 21.919], [9.869, 9.931, 20.231], [1.2, 1.87, 23.503], [2.956, 0.582, 23.868], [6.95, 3.074, 16.519], [4.841, 10.049, 18.298], [6.476, 9.976, 20.31], [6.321, 3.56, 18.392], [6.452, 4.455, 22.406], [8.198, 3.33, 22.112], [1.199, 7.121, 23.503], [9.76, 1.972, 19.717], [8.415, 1.82, 14.583], [8.199, 5.858, 21.922], [1.213, 6.013, 19.871], [4.717, 4.842, 18.162], [3.07, 9.998, 20.229], [1.197, 0.612, 21.922], [1.206, 2.171, 18.2], [6.458, 9.706, 22.401], [6.46, 8.665, 18.751], [8.221, 4.55, 18.426], [0.612, 5.362, 15.184], [2.669, 6.481, 13.71], [1.11, 1.72, 15.255], [1.982, 0.259, 11.652], [2.588, 5.1, 11.163], [6.799, 2.471, 11.892], [4.747, 6.945, 15.249], [9.717, 0.426, 11.683], [0.0, 9.921, 16.256], [1.162, 4.816, 18.271], [4.666, 2.841, 14.951], [8.046, 5.712, 12.436], [8.018, 9.63, 15.07]]}, "structure_after_r2SCAN": {"cell_angstrom": [10.5, 10.5, 29.0], "elements": "O O Si O O O O Si O O O Si O O O Si O Si Si O O O O O O O Si O Si Si O O O Si O O Si O Si O Si O O O O Si O O Si O Si O O O O Si O O Si O O Si Si O O Si Si O Si Si O O O O Hf O O O O O O O O O Hf Hf O Hf Hf O O Hf O Hf O O O Hf O Hf Hf O O O O O O Hf Hf O O O Hf Hf O O Hf O Hf O O Hf O O O Hf O O O O Hf Hf O Hf O O O Hf O O O O Hf Hf O Rb O Ba O Rb Rb Ba Rb O O Ba O Ba", "tags": "10001001100001100100101100100110101011111001100111110011100001001111001122121112221222121112211211212121222122111212121122221221111222112111212111111111111111", "positions_angstrom": [[6.342, 9.126, 9.748], [10.329, 9.98, 5.286], [3.38, 1.358, 5.989], [6.757, 5.049, 8.183], [0.888, 9.431, 9.708], [6.169, 8.656, 5.486], [4.841, 9.188, 7.668], [1.543, 8.416, 15.857], [6.362, 5.028, 13.949], [3.032, 5.545, 5.061], [8.821, 7.913, 5.362], [7.364, 7.682, 6.03], [7.902, 3.769, 6.214], [7.985, 7.186, 10.128], [2.585, 2.507, 12.931], [0.332, 0.782, 6.105], [10.494, 8.426, 7.394], [4.184, 2.096, 8.989], [10.331, 9.633, 8.484], [9.469, 2.91, 8.21], [3.947, 0.618, 14.94], [4.723, 3.605, 8.81], [4.455, 6.214, 9.261], [5.27, 0.874, 9.234], [10.488, 4.592, 6.506], [1.016, 7.548, 5.095], [10.093, 3.704, 9.535], [3.54, 8.05, 5.724], [9.413, 3.357, 6.65], [7.86, 5.583, 13.831], [3.722, 8.965, 13.356], [0.295, 0.471, 7.708], [6.092, 9.754, 14.083], [10.304, 8.426, 5.764], [7.974, 6.992, 14.598], [1.853, 0.997, 5.669], [3.131, 1.47, 11.872], [10.184, 3.262, 16.243], [2.635, 7.795, 13.135], [8.967, 4.801, 9.935], [2.177, 9.377, 10.694], [9.912, 2.078, 5.782], [6.963, 6.157, 5.726], [6.427, 4.93, 10.608], [0.869, 4.602, 8.98], [3.625, 4.202, 5.827], [1.872, 6.428, 7.227], [8.921, 4.406, 14.32], [7.642, 8.382, 9.129], [3.609, 9.406, 9.952], [5.48, 5.064, 9.219], [1.959, 8.082, 11.659], [3.558, 1.579, 7.596], [3.666, 2.724, 5.138], [1.418, 7.917, 14.298], [4.975, 9.752, 9.158], [3.117, 8.707, 16.136], [4.324, 0.111, 5.522], [2.386, 6.914, 5.743], [5.187, 4.408, 6.195], [7.48, 7.823, 7.629], [8.874, 3.064, 15.265], [4.714, 9.126, 6.067], [2.556, 3.998, 7.051], [10.366, 2.699, 10.688], [4.618, 10.283, 13.756], [7.891, 5.678, 10.735], [3.306, 2.092, 10.354], [6.7, 4.818, 6.572], [1.29, 4.928, 7.462], [4.565, 0.802, 12.397], [8.835, 9.549, 9.131], [7.04, 6.352, 23.398], [1.79, 9.106, 21.638], [3.511, 3.894, 17.852], [1.782, 6.378, 21.446], [1.851, 10.291, 17.981], [3.355, 3.795, 15.942], [10.548, 7.741, 19.508], [5.294, 9.108, 21.626], [5.293, 1.132, 21.441], [7.041, 1.102, 23.394], [8.719, 10.496, 17.778], [3.538, 6.353, 23.392], [10.543, 10.226, 21.935], [8.789, 2.389, 23.031], [3.562, 5.287, 19.739], [8.789, 7.638, 23.028], [1.848, 1.294, 19.329], [3.542, 2.472, 19.534], [5.262, 2.766, 17.744], [5.29, 2.39, 23.025], [5.289, 3.856, 21.636], [5.291, 1.438, 19.304], [6.957, 5.228, 19.733], [10.54, 8.79, 23.463], [5.456, 8.013, 17.706], [8.79, 1.225, 19.404], [7.038, 8.793, 23.45], [5.239, 6.563, 19.276], [5.29, 7.642, 23.02], [1.117, 7.586, 17.226], [7.038, 3.543, 23.459], [7.24, 2.494, 19.25], [1.786, 3.853, 21.635], [10.537, 6.348, 23.398], [8.796, 9.102, 21.638], [10.426, 9.2, 18.058], [10.536, 4.972, 21.928], [10.537, 3.541, 23.456], [7.028, 7.724, 19.706], [10.555, 5.229, 19.79], [8.782, 6.53, 19.304], [3.537, 4.974, 21.928], [8.675, 7.981, 17.763], [3.544, 8.792, 23.449], [3.756, 9.334, 17.954], [10.544, 1.1, 23.407], [10.663, 3.971, 18.048], [3.396, 7.764, 19.167], [3.538, 3.542, 23.455], [3.543, 10.225, 21.924], [8.796, 1.127, 21.45], [5.291, 6.378, 21.442], [10.497, 10.439, 19.776], [1.788, 2.389, 23.027], [3.545, 1.101, 23.392], [7.538, 3.172, 16.212], [5.428, 10.517, 17.855], [7.06, 10.481, 19.851], [6.904, 4.018, 17.936], [7.04, 4.974, 21.93], [8.787, 3.849, 21.635], [1.787, 7.64, 23.027], [10.353, 2.457, 19.33], [9.031, 1.677, 14.487], [8.788, 6.377, 21.446], [1.737, 6.565, 19.268], [5.309, 5.317, 17.671], [3.635, 10.49, 19.764], [1.786, 1.131, 21.446], [1.799, 2.61, 17.791], [7.047, 10.225, 21.924], [7.047, 9.136, 18.325], [8.802, 5.002, 17.933], [1.224, 5.021, 14.458], [3.29, 6.379, 13.324], [1.661, 1.566, 15.33], [2.095, 0.192, 11.657], [2.708, 4.988, 11.031], [7.411, 2.196, 10.269], [5.25, 7.058, 14.988], [9.972, 0.663, 12.046], [0.38, 9.571, 15.958], [1.767, 5.18, 17.818], [5.218, 2.884, 14.586], [8.314, 5.794, 12.268], [8.442, 9.481, 14.827]]}, "run_times": ["melt and quench of 2 cells with the learned potential PET-MAD, 64 runs (158 atoms): 2,030 to 7,822 s each on 4 vCPUs (AMD EPYC, Intel Xeon).", "r²SCAN relaxation, 126 runs (158 atoms): 132 to 1,208 s each on 16 vCPUs (AMD EPYC, Intel Xeon).", "HSE06 single point, 4 runs (158 atoms): 403 to 913 s each on 16 vCPUs (AMD EPYC, Intel Xeon)."]}